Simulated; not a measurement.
{"formula": "YPS4", "space_group": "P-1", "property": "Bader charges", "method": {"name": "r²SCAN+rVV10, with Bader's analysis of the density", "program": "our DFT code", "known_error": "In our tests on over 100 crystals, our DFT code's and VASP's mean charges of an element differed by 0.01 e in the median, and by about 0.3 e at most, in perchlorates, where our DFT code's match a calculation with all the electrons."}, "notes": ["A Bader charge is not an oxidation state: in a salt it's usually smaller, and in an alloy it also counts how the atoms share the space.", "Our own script averages the atoms' charges, and gives any maximum of the density on a bond between two like atoms of a non-metal or metalloid to those atoms.", "The remaining notes are on the crystal's structure and ground state.", "The gap in r²SCAN+rVV10 is typically 20 to 30% too narrow, by our tests."], "caution": "The crystal's structure or ground state is in some doubt; see the notes after the results.", "structure": {"cell": {"a": 6.401, "b": 6.51, "c": 6.852, "alpha": 86.93, "beta": 87.51, "gamma": 84.22}, "sites": [["Y", "2i", 0.2093, 0.2118, 0.0658], ["P", "2i", 0.302, 0.7589, 0.7957], ["S", "2i", 0.0951, 0.0162, 0.7389], ["S", "2i", 0.1168, 0.523, 0.7635], ["S", "2i", 0.3796, 0.7694, 0.085], ["S", "2i", 0.4403, 0.2582, 0.3804]], "relaxed_in": "r²SCAN+rVV10", "starting_structure": "a calculated one from the Alexandria database"}, "values": {"mean_charges_e": {"Y": 2.04, "P": 1.61, "S": -0.91}, "mean_basin_volumes_Å3": {"Y": 14.6, "P": 9.9, "S": 29.2}}, "ground_state": {"method": "r²SCAN+rVV10", "program": "our DFT code", "energy_above_hull_meV_per_atom": 15, "magnetic_order": "none"}, "notes_on_the_results": {"notes": ["The remaining notes are on the crystal's structure and ground state.", "The crystal lies 15 meV per atom above another structure of this formula, a measured one (COD 1536859) in space group I4_1/acd."]}, "run_times": {"this_property": ["Our DFT code, r²SCAN+rVV10 single point with Bader charges (12 atoms, 144 k-points): 14 s on 16 vCPUs (AMD EPYC)."]}}